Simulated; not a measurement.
{"formula": "SiC", "space_group": "F-43m", "property": "point defect", "of": {"defect": "Ge on Si's site"}, "method": {"name": "r²SCAN supercell at one k-point, searched from several starting structures in PBEsol, corrected for its size, and set against HSE06's band edges, with the energies of the states that are stable or nearly so from a larger supercell of 144 atoms", "program": "VASP 6.6.1, with our DFT code for the band edges and the permittivity, and pydefect 0.10.1 for the correction", "known_error": "This sort of defect wasn't checked systematically, but donors' levels deeper than 0.1 eV were 0.4 eV from measured ones on average, and anion vacancies' 0.6 eV; formation energies were 0.5 eV off for Schottky and Frenkel pairs, nearly all in halides, and a like calculation of neutral oxygen vacancies was 0.8 eV off; those tests had no larger supercell."}, "notes": ["An electron that might trap itself beside it wasn't sought. Only the nearest neighbours are listed, so longer bonds may be left out.", "The remaining notes are on the crystal's structure and ground state.", "The gap in r²SCAN is typically 20 to 30% too narrow, by our tests."], "structure": {"cell": {"a": 4.356}, "sites": [["Si", "4a", 0, 0, 0], ["C", "4c", 0.25, 0.25, 0.25]], "relaxed_in": "r²SCAN", "starting_structure": "a measured one from the Crystallography Open Database"}, "values": {"host_band_gap_eV": 2.23, "stable_charges": [0], "transition_levels": [], "formation_energy_with_fermi_level_at_valence_band_top_eV": {"0": 0.85}, "formation_energy_with_fermi_level_in_mid_gap_eV": 0.85, "growth_for_these_energies": {"favours_the_defect": "most", "chemical_potentials_from_elements_at_0_K_eV": {"Ge": 0.0, "Si": -0.6}, "in_equilibrium_with": ["elemental C", "elemental Ge"]}}, "ground_state": {"method": "r²SCAN", "program": "our DFT code", "energy_above_hull_meV_per_atom": 0, "magnetic_order": "none"}, "notes_on_the_results": {"notes": ["Charges from +2 to −2 were calculated, in a supercell of 72 atoms whose images lie 9.7 Å apart. There, at one mean-value k-point, away from Γ, VASP relaxed 14 defect structures with PBEsol, and then, with r²SCAN, the best at each charge that the defect held. A relaxation stops, often at its first step in the second functional, once it is predicted to gain under 4 meV more in the first or 8 meV in the second, and that gain is counted. One that runs out of steps may have up to 50 meV left. The size correction (after Kumagai and Oba) uses a static permittivity of 9.8.", "Aligned by the mean electrostatic potential, HSE06's valence-band top lies 0.50 eV below r²SCAN's, and its conduction-band bottom 0.01 eV above r²SCAN's, whose gap is 1.72 eV with the supercell's settings. Unless it is said below, a deep level stays put while those edges move, so its depth changes by that edge's shift.", "With r²SCAN, VASP also relaxed the states that are stable or nearly so in a larger supercell, of 144 atoms whose images lie 12.7 Å apart, and corrected them likewise. That changed their energies by 0.00 eV at 0. The results include those changes, while the structures and any other state's energy are the first cell's. Counting from the valence-band top, the first cell alone gave no level in the gap.", "The defect is neutral at every Fermi level, with no level in the gap.", "At a charge of 0, it has 4 C at 1.96 Å, where Si had 4 C at 1.89 Å.", "The functionals r²SCAN, HSE06 and DD-RSH-CAM agree that this defect stays neutral, with no donor or acceptor level. These results aren't independent: each hybrid starts from r²SCAN's structures and spins and tries no other charge, and r²SCAN takes HSE06's band edges.", "Across a series of dopants on Si's site in this crystal, r²SCAN, HSE06 and DD-RSH-CAM mostly agree on the trend of the levels that all three give as values. Among 16 dopants, 63 pairs of those levels have the same charges and lie at least 5% of the gap apart in some functional, and all three put 58 of these pairs in the same order. That leaves out any level that one of them doesn't settle, on which they may agree less. On whether a dopant can turn positive, negative, both or neither anywhere in the gap, they agree for 14 of the 20 whose stable charges all three give."]}, "run_times": {"this_property": ["Our DFT code, r²SCAN single point (2 atoms, 432 k-points): 3 s on 4 vCPUs (AMD EPYC).", "Our DFT code, HSE06 single point with band energies (2 atoms, 432 k-points, bands at 1 k-point): 4 s on 16 vCPUs (AMD EPYC).", "Our DFT code, r²SCAN single point with band energies (2 atoms, 10×10×10 k-mesh, bands at 4 k-points): 3 s on 4 vCPUs (AMD EPYC).", "Our DFT code, r²SCAN DFPT Γ-point phonons, permittivity and Born charges with their ground state (2 atoms, 432 k-points, further k-points of its own for the field's response): 5 s on 4 vCPUs (AMD EPYC).", "pydefect, finite-size charge corrections, 11 runs: 1 to 3 s each on 4 vCPUs (AMD EPYC), summing to 19 s.", "Its runs, timed or not, include those on the perfect crystal, and any on an element, but not those behind its hull of competing phases."]}}